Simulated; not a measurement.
{"formula": "Ta8Fe", "space_group": "I4/mmm", "property": "plasma frequency and Fermi velocity", "method": {"name": "r²SCAN", "program": "The DFT code and BoltzTraP2 26.3.1", "known_error": "In our tests on 28 metals, its plasma frequencies missed the measured ones by 13% in the median and were mostly too high, most of all in the magnets Fe and FeSn, at 1.7 and 2.6 times the measured."}, "notes": ["BoltzTraP2 interpolated the bands from 2316 irreducible k-points. The sums over the Fermi surface are at 300 K, without spin–orbit coupling. The plasma frequency is Drude's, unscreened. All electrons are taken to have one mean free path λ, which isn't calculated. Correlations that make electrons heavier are left out.", "These are the figures of the magnetic order that is given, and can change much with that order.", "The remaining notes are on the crystal's structure and ground state.", "r²SCAN puts the magnetic metals Cr, Fe and Co too low in energy beside many of their compounds, so one that has been made can seem unstable, most of all where that element is among its competing phases.", "r²SCAN can give a metal moments that are too large, or that the real one lacks, and can choose the wrong order."], "caution": "The crystal's structure or ground state is in some doubt; see the notes after the results.", "values": {"plasma_frequency_eV": 4.64, "rms_fermi_velocity_1e5_m_per_s": 3.69, "resistivity_times_mean_free_path_1e-16_ohm_m2": 9.2, "lowest_plasma_frequency_eV": 3.45, "highest_plasma_frequency_eV": 6.39, "resistivity_times_mean_free_path_along_best_axis_1e-16_ohm_m2": 4.82, "resistivity_times_mean_free_path_along_worst_axis_1e-16_ohm_m2": 16.8}, "structure": {"cell": {"a": 9.749, "c": 3.269}, "sites": [["Ta", "8h", 0.339, 0.339, 0], ["Ta", "8i", 0.3325, 0, 0], ["Fe", "2a", 0, 0, 0]], "relaxed_in": "r²SCAN", "starting_structure": "a calculated one from the Alexandria database"}, "ground_state": {"method": "r²SCAN", "program": "dft", "energy_above_hull_meV_per_atom": 51, "magnetic_order": "antiferromagnetic", "kind_of_order_is_decided_in_this_method": false}, "notes_on_the_results": {"notes": ["The plasma frequency is 3.45 eV in the ab plane and 6.39 along c, with a root mean square of 4.64. On their own k-mesh, these sums have 1.04 states per eV and atom at the Fermi level.", "The resistivity times λ is 16.8 × 10⁻¹⁶ Ω m² in the ab plane and 4.82 along c, with a harmonic mean of 9.20.", "The remaining notes are on the crystal's structure and ground state.", "The magnetic order is undecided, since the lowest states are too close to rank with confidence.", "In its magnetic order, a distortion strains the crystal by up to 0.2%, which is averaged out in the structure that is given."]}, "run_times": {"this_property": ["r²SCAN single point with band energies, 16 runs (18 atoms, 324 k-points, spin-polarised): from 47 s (bands at 68 k-points) to 2.0 min (bands at 386 k-points) on 16 vCPUs (AMD EPYC), summing to 27 min.", "BoltzTraP2, band interpolation and Boltzmann transport, 5 runs (18 atoms): from 8 s (44 bands, 68 irreducible k-points) to 58 s (46 bands, 2,316 irreducible k-points) on 4 vCPUs (AMD EPYC), summing to 1.7 min.", "Together these used 7.3 vCPU-hours."]}}